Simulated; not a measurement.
{"formula": "TlAlMo2O8", "space_group": "P-3m1", "property": "dielectric response", "method": {"name": "r²SCAN perturbation theory, at 0 K", "program": "dft", "known_error": "In our tests against measurements, in r²SCAN, electronic permittivities under 5, in transition metals' compounds, were typically 10% off (4 crystals), and static ones under 20 were 4% off (85, mostly measured at room temperature)."}, "notes": ["The indices and the reflectance, at normal incidence, hold well below the gap and above the vibrations, and the polarisability is by Clausius and Mossotti's relation. A single permittivity is a mean over directions, and the single index and the reflectance follow from the mean electronic permittivity. The principal indices are listed lowest first, and the birefringence is their spread.", "Tensors have x along a and y in the plane of a and b, and a Born tensor is that of the atom at its site's listed position, with a row for each direction of the field. An element's sites are numbered in the structure's order.", "The listed frequencies are harmonic, at Γ and transverse, with each degenerate set given once, and a negative one is imaginary. Stability away from Γ wasn't calculated.", "The values leave out spin–orbit coupling.", "The remaining notes are on the crystal's structure and ground state.", "In a wide-gap oxide of Ti, V, Nb, Ta, Mo or W, the gap in r²SCAN is typically 0 to 15% below the measured edge of absorption, by our tests."], "caution": "Some of these results are doubtful; see the notes after them.", "values": {"static_permittivity": 9.32, "electronic_permittivity": 3.26, "ionic_permittivity": 6.07, "refractive_index": 1.8, "principal_refractive_indices": [1.767, 1.824, 1.824], "birefringence": 0.057, "reflectance_below_the_gap": 0.082, "electronic_polarisability_Å3_per_formula_unit": 20.2, "static_permittivity_tensor": [[10.1, 0, 0], [0, 10.1, 0], [0, 0, 7.7]], "electronic_permittivity_tensor": [[3.33, 0, 0], [0, 3.33, 0], [0, 0, 3.12]], "born_charges_e": [{"site": "Tl", "mean": 1.75, "tensor": [[1.71, 0, 0], [0, 1.71, 0], [0, 0, 1.83]]}, {"site": "Al", "mean": 4.6, "tensor": [[4.75, 0, 0], [0, 4.75, 0], [0, 0, 4.31]]}, {"site": "Mo", "mean": 3.73, "tensor": [[3.9, 0, 0], [0, 3.9, 0], [0, 0, 3.4]]}, {"site": "O1", "mean": -1.26, "tensor": [[-0.75, 0, 0], [0, -0.75, 0], [0, 0, -2.29]]}, {"site": "O2", "mean": -1.88, "tensor": [[-2.75, 1.08, 0.71], [1.08, -1.5, -0.41], [0.66, -0.38, -1.39]]}], "infrared_active_frequencies_cm-1": [39, 66, 163, 297, 299, 349, 424, 463, 870, 892, 992], "permittivity_that_each_adds": [2.39, 0.98, 0.06, 0.02, 0.14, 1.1, 0.33, 0.38, 0.52, 0.14, 0.01], "other_optical_frequencies_cm-1": [-22, 49, 160, 166, 175, 345, 373, 392, 810, 946, 1013], "highest_polar_longitudinal_frequency_cm-1": 1004}, "structure": {"cell": {"a": 5.566, "c": 7.362}, "sites": [["Tl", "1a", 0, 0, 0], ["Al", "1b", 0, 0, 0.5], ["Mo", "2d", "1/3", "2/3", 0.2738], ["O", "2d", "1/3", "2/3", 0.0397], ["O", "6i", 0.1582, 0.8418, 0.3491]], "relaxed_in": "r²SCAN", "starting_structure": "a calculated one from the Materials Project"}, "ground_state": {"method": "r²SCAN", "program": "dft", "energy_above_hull_meV_per_atom": 0, "magnetic_order": "none"}, "notes_on_the_results": {"notes": ["Of the 6.07 that the ions add to the mean permittivity, 2.39 comes from the vibration at 39 cm⁻¹ (kinetic energy 62% Tl, 19% Mo and 16% O), 1.10 from that at 349 cm⁻¹ (68% O, 22% Al and 10% Mo) and 0.98 from that at 66 cm⁻¹ (63% Tl, 20% Mo and 16% O).", "The lowest optical vibration's kinetic energy is 100% O, and the highest one's 98% O.", "The lowest frequency is too near zero to tell whether the crystal would distort, since for such a vibration a real one under 32 cm⁻¹ can't be told from an imaginary one.", "By site, the lowest vibration's kinetic energy is 100% O2.", "The structure's symmetry forbids piezoelectricity."]}, "run_times": {"this_property": ["r²SCAN DFPT Γ-point phonons, permittivity and Born charges with their ground state (12 atoms, 48 k-points, further k-points of its own for the field's response): 17 s on 16 vCPUs (Intel Xeon)."]}}